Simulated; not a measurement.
{"formula": "WNi14Ge", "space_group": "P4/mmm", "property": "Bader charges", "method": {"name": "r²SCAN, with Bader's analysis of the density", "program": "our DFT code", "known_error": "In our tests on over 100 crystals, our DFT code's and VASP's mean charges of an element differed by 0.01 e in the median, and by about 0.3 e at most, in perchlorates, where our DFT code's match a calculation with all the electrons."}, "notes": ["Sites are numbered by element in the order of the structure's list, and are given only where an element's atoms differ by 0.05 e or more.", "A Bader charge is not an oxidation state: in a salt it's usually smaller, and in an alloy it also counts how the atoms share the space.", "Our own script averages the atoms' charges, and gives any maximum of the density on a bond between two like atoms of a non-metal or metalloid to those atoms.", "Electrons between the atoms, as in an electride, count as an atom's unless the density has a maximum there.", "The values leave out spin–orbit coupling.", "The remaining notes are on the crystal's structure and ground state.", "r²SCAN can give a metal moments that are too large, or that the real one lacks, and can choose the wrong order."], "caution": "The crystal's structure or ground state is in some doubt; see the notes after the results.", "structure": {"cell": {"a": 5.003, "c": 6.999}, "sites": [["W", "1a", 0, 0, 0], ["Ni", "1b", 0, 0, 0.5], ["Ni", "1d", 0.5, 0.5, 0.5], ["Ni", "2e", 0, 0.5, 0.5], ["Ni", "2f", 0, 0.5, 0], ["Ni", "8r", 0.2507, 0.2507, 0.2539], ["Ge", "1c", 0.5, 0.5, 0]], "relaxed_in": "r²SCAN", "starting_structure": "a calculated one from the Alexandria database"}, "values": {"mean_charges_e": {"W": 0.79, "Ni": -0.07, "Ge": 0.24}, "charges_of_unlike_sites_e": {"Ni1": 0.08, "Ni2": -0.05, "Ni3": 0.0, "Ni4": -0.17, "Ni5": -0.09}, "mean_basin_volumes_Å3": {"W": 13.2, "Ni": 10.7, "Ge": 12.3}}, "ground_state": {"method": "r²SCAN", "program": "our DFT code", "energy_above_hull_meV_per_atom": 51, "magnetic_order": "antiferromagnetic", "kind_of_order_is_decided_in_this_method": false}, "notes_on_the_results": {"notes": ["The remaining notes are on the crystal's structure and ground state.", "The magnetic order is undecided, since the lowest states are too close to rank with confidence."]}, "run_times": {"this_property": ["Our DFT code, r²SCAN single point with Bader charges (32 atoms, 588 k-points, spin-polarised): 3.0 min on 16 vCPUs (AMD EPYC)."]}}